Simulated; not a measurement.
{"formula": "Cs2Ag3CeF12", "space_group": "C2", "property": "effective masses", "method": {"name": "r²SCAN without spin–orbit coupling or phonons, as the bare bands' conductivity masses, averaged over each edge's carriers at 300 K", "program": "The DFT code and BoltzTraP2 26.3.1"}, "notes": ["A carrier's mass is the harmonic mean over directions.", "The distance to the next band is the least at one k-point, among the states within 0.1 eV of the edge.", "The moments are held in their order, which a real crystal may have lost at 300 K. Another order, even of nearly the same energy, can halve or double a heavy mass.", "Values are capped at 50 mₑ. A heavier mass is only rough, and the interpolation's noise can make it far too light.", "The remaining notes are on the crystal's structure and ground state.", "r²SCAN can choose the wrong magnetic order, or give one to a crystal that really has none."], "caution": "Some of these results are doubtful; see the notes after them.", "structure": {"cell": {"a": 13.053, "b": 7.751, "c": 8.478, "beta": 120.57}, "sites": [["Cs", "4c", 0.1128, 0, 0.3083], ["Ag", "2a", 0, 0.5354, 0], ["Ag", "4c", 0.2473, 0.2977, 0.0054], ["Ce", "2b", 0, 0.5749, 0.5], ["F", "4c", 0.0893, 0.5905, 0.3441], ["F", "4c", 0.1139, 0.7869, 0.657], ["F", "4c", 0.1211, 0.7322, 0.0533], ["F", "4c", 0.1243, 0.3364, 0.0921], ["F", "4c", 0.1303, 0.3851, 0.6743], ["F", "4c", 0.1807, 0.0466, 0.9546]], "relaxed_in": "r²SCAN", "starting_structure": "a calculated one from the Alexandria database"}, "values": {"electron_mass_mₑ": 5.1, "electron_masses_by_direction_mₑ": {"along a": 2.4, "along b": 6.2, "normal to the ab plane": "over 50"}, "electron_density_of_states_mass_mₑ": 6.9, "effective_density_of_conduction_states_at_300_K_per_cm3": 4.5e+20, "distance_to_the_next_conduction_band_of_its_spin_eV": 0.19, "hole_mass_mₑ": 5.3, "hole_masses_by_direction_mₑ": {"along b": 3.3, "along a": 3.9, "normal to the ab plane": "over 50"}, "hole_density_of_states_mass_mₑ": 5.2, "effective_density_of_valence_states_at_300_K_per_cm3": 3e+20, "distance_to_the_next_valence_band_of_its_spin_eV": 0.04}, "ground_state": {"method": "r²SCAN", "program": "dft", "energy_above_hull_meV_per_atom": 62, "magnetic_order": "antiferromagnetic"}, "notes_on_the_results": {"notes": ["Electrons: 2.36 mₑ along a, 6.20 along b and 3900 normal to the ab plane, with a harmonic mean of 5.13. Their density-of-states mass, with all bands and valleys, is 6.85 mₑ. At the edge's own wavevector, the next band of its spin lies 0.56 eV higher. Among the states within 0.1 eV of the edge, that vertical distance falls to about 0.19 eV.", "Holes: 3.28 mₑ along b, 3.86 along a and 230 normal to the ab plane, with a harmonic mean of 5.28. Their density-of-states mass, with all bands and valleys, is 5.19 mₑ. At the edge's own wavevector, the next band of its spin lies 0.24 eV lower. Among the states within 0.1 eV of the edge, that vertical distance falls to about 0.04 eV.", "The gap of these bands, 0.80 eV, is well under HSE06's, 2.57, so their edges may be other states than the real ones, or have other shapes.", "The conduction band may be cerium's 4f, which r²SCAN misplaces.", "The magnetic cell is twice as large as the crystal's primitive cell. That folds the bands, so the next band can be the same one, brought from another wavevector.", "The remaining notes are on the crystal's structure and ground state.", "The crystal's relaxation began in space group R-3m with 18 atoms in the primitive cell, and didn't keep that symmetry.", "Without a U, the gap in r²SCAN of a compound with moments on an open d shell can be several times too narrow."], "on_the_method": {"known_error": "We have no test on magnets or on bands as narrow as its electrons' and holes', whose masses depend strongly on the functional, and whose real carriers often hop as small polarons."}}, "run_times": {"this_property": ["r²SCAN single point with band energies, 7 runs (36 atoms, 60 k-points, spin-polarised): from 1.7 min (bands at 26 k-points) to 9.2 min (bands at 160 k-points) on 16 vCPUs (Intel Xeon), summing to 47 min.", "BoltzTraP2, band interpolation and Boltzmann transport (36 atoms, 14 bands, 278 irreducible k-points): 3 s on 4 vCPUs (Intel Xeon).", "Together these used 13 vCPU-hours."]}}